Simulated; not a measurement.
{"formula": "Ti2CoPd9", "space_group": "P4/mmm", "property": "altermagnetism and spin splitting", "method": {"name": "r²SCAN", "program": "dft", "known_error": "Its classing of a given order agreed with a second analysis for all 137 antiferromagnets in our tests, so it is as sure as the calculated order and structure."}, "notes": ["In the calculated order, spins are opposed in half of the Co–Co pairs at 3.89 Å and in all at 5.50 Å. The real crystal's pattern can be another.", "The remaining notes are on the crystal's structure and ground state.", "r²SCAN puts the magnetic metals Cr, Fe and Co too low in energy beside many of their compounds, so one that has been made can seem unstable, most of all where that element is among its competing phases.", "r²SCAN can give a metal moments that are too large, or that the real one lacks, and can choose the wrong order."], "structure": {"cell": {"a": 3.888, "c": 11.613}, "sites": [["Ti", "2g", 0, 0, 0.3275], ["Co", "1a", 0, 0, 0], ["Pd", "1c", 0.5, 0.5, 0], ["Pd", "2e", 0, 0.5, 0.5], ["Pd", "2h", 0.5, 0.5, 0.3345], ["Pd", "4i", 0, 0.5, 0.1685]], "relaxed_in": "r²SCAN", "starting_structure": "a calculated one from the Alexandria database"}, "values": {"is_altermagnet": false, "largest_spin_moment_within_a_sphere_μB": 2.32}, "ground_state": {"method": "r²SCAN", "program": "dft", "energy_above_hull_meV_per_atom": 27, "magnetic_order": "antiferromagnetic"}, "notes_on_the_results": {"notes": ["It isn't an altermagnet, since a translation takes one spin's atoms to the other's, which makes the two spins' bands the same at every k-point. None of the orders that were searched is one."]}}